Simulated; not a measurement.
{"series": "Capture at the levels of Lu_Hf in polar orthorhombic HfO₂", "what_changes": "the charge", "about": "These values are gathered from the members' own records, and the series may have further members that aren't given here. A pair of members is compared in the methods that have both. The methods disagree on it if two put it in opposite orders, each by more than any stated margin, and it's otherwise too close to tell if one is within that margin. Signs are counted likewise. A percentage is null where the mean size is within the margin. Agreement between methods doesn't show that they're right.", "quantities": [{"quantity": "the level above the valence band, in eV", "methods_and_checks": ["DFT, in supercells of 120 to 224 sites, with the screened hybrid HSE06, r²SCAN with 1/ε∞ of exact exchange (DD-r²SCAN), the middle-range hybrid HISS and plain r²SCAN. Each has its own band edges and its own curves, along the line between the two charges' minima. A small v is a vacancy. HSE06's levels passed their lab check, missing 55 measured ones, mostly in Si, Ge and GaN, by 0.13 eV on average (10% of the gap), while HISS's and r²SCAN's failed it. HSE06's differences within a host missed by 0.14 eV, nearly their own mean size, its only three in oxides were about 0.4 eV too shallow, and no gate oxide or silicon nitride was checked."], "members": [{"member": "(+1/0)", "note": "Its own record has further notes. It's outside the gap in r²SCAN. The search for starts, in HSE06 or r²SCAN, met a state well under its own lowest Lu_Hf(+1), at this charge or another, in which the host had rearranged further or another defect had formed. That state wasn't taken as a start. The search for starts, in HSE06 or r²SCAN, met a state well under its own lowest Lu_Hf(0), at this charge or another, in which the host had rearranged further or another defect had formed. That state wasn't taken as a start.", "HSE06": 0.45, "DD-r²SCAN": 0.84, "HISS": 0.88, "r²SCAN": -0.07}, {"member": "(0/-1)", "note": "Its own record has further notes. The search for starts, in HSE06 or r²SCAN, met a state well under its own lowest Lu_Hf(0), at this charge or another, in which the host had rearranged further or another defect had formed. That state wasn't taken as a start.", "HSE06": 0.58, "DD-r²SCAN": 0.98, "HISS": 1.02, "r²SCAN": 0.04}], "agreement": {"margin": 0.03, "all methods": {"on_each_pair's_order": {"disagree": 0}}, "DD-r²SCAN against HSE06": {"on_each_member's_sign": {"agree": 2, "disagree": 0}, "on_each_pair's_order": {"disagree": 0}, "mean_difference": 0.395, "mean_absolute_difference_as_percent_of_the_mean_size": 76.7, "mean_absolute_difference_in_changes_between_members_as_percent_of_their_mean_size": 7.7}, "HISS against HSE06": {"on_each_member's_sign": {"agree": 2, "disagree": 0}, "on_each_pair's_order": {"disagree": 0}, "mean_difference": 0.435, "mean_absolute_difference_as_percent_of_the_mean_size": 84.5, "mean_absolute_difference_in_changes_between_members_as_percent_of_their_mean_size": 7.7}, "r²SCAN against HSE06": {"on_each_pair's_order": {"disagree": 0}, "mean_difference": -0.53, "mean_absolute_difference_as_percent_of_the_mean_size": 102.9, "mean_absolute_difference_in_changes_between_members_as_percent_of_their_mean_size": 15.4}}}, {"quantity": "the mean of the two charges' relaxation energies, in eV", "methods_and_checks": ["DFT, in supercells of 120 to 224 sites, with the screened hybrid HSE06, r²SCAN with 1/ε∞ of exact exchange (DD-r²SCAN), the middle-range hybrid HISS and plain r²SCAN. Each has its own band edges and its own curves, along the line between the two charges' minima. A small v is a vacancy. These missed their lab check: 20 in HSE06, mostly in GaN, were too large by 0.17 eV on average (53% of their mean), as an offset and not a factor, though changes within a host were good to 28%."], "members": [{"member": "(+1/0)", "note": "Its own record has further notes. HSE06's, DD-r²SCAN's and r²SCAN's rest on an extended curve.", "HSE06": 1.13, "DD-r²SCAN": 1.2, "HISS": 1.3, "r²SCAN": 0.59}, {"member": "(0/-1)", "note": "Its own record has further notes. HSE06's, DD-r²SCAN's and r²SCAN's rest on an extended curve.", "HSE06": 1.16, "DD-r²SCAN": 1.21, "HISS": 1.31}]}, {"quantity": "the classical barrier to capturing a hole, in eV, where the level is in the gap and the curves give one under 2.5", "methods_and_checks": ["DFT, in supercells of 120 to 224 sites, with the screened hybrid HSE06, r²SCAN with 1/ε∞ of exact exchange (DD-r²SCAN), the middle-range hybrid HISS and plain r²SCAN. Each has its own band edges and its own curves, along the line between the two charges' minima. A small v is a vacancy. These missed their lab check: half of 16 in HSE06 were 0.12 to 2.3 eV where the measured activation energy is under 0.09, so a high one doesn't show that the real capture is slow."], "members": [{"member": "(+1/0)", "note": "Its own record has further notes. HSE06's, DD-r²SCAN's and HISS's rest on an extended curve.", "HSE06": 0.08, "DD-r²SCAN": 0.02, "HISS": 0.04}, {"member": "(0/-1)", "note": "Its own record has further notes. HSE06's, DD-r²SCAN's, HISS's and r²SCAN's rest on an extended curve.", "HSE06": 0.05, "DD-r²SCAN": 0.0, "HISS": 0.01}]}]}